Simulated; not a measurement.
{"formula": "TeSe3O", "space_group": "P1", "property": "Raman spectrum", "method": {"name": "harmonic modes at Γ, from force constants by displacements in r²SCAN+rVV10, and Born charges and Raman tensors by perturbation theory in r²SCAN, with Placzek's formula for a powder's areas at 532 nm and 300 K, off resonance", "program": "The DFT code, with our own scripts for the modes, their symmetries and their areas", "known_error": "In our tests on 40 insulators, half of 110 measured Raman lines were met within 1.4%, and nine in ten within 7%; the line of largest area was the one that is measured strongest in 8 of 10 crystals (whose spectra we took from memory), and no efficiency was set against a measured one."}, "notes": ["Strongest means of largest area. Widths aren't calculated, and a narrow line may stand taller.", "Only a few kinds of bond are examined in naming a mode's motion, so it may also stretch others.", "Stability away from Γ wasn't calculated.", "The values leave out spin–orbit coupling.", "The remaining notes are on the crystal's structure and ground state.", "The gap in r²SCAN+rVV10 is typically 20 to 30% too narrow, by our tests.", "With spin–orbit coupling a gap in r²SCAN+rVV10 is usually too narrow, so it needn't be nearer the real one than the gap without."], "caution": "Some of these results are doubtful; see the notes after them.", "structure": {"cell": {"a": 4.292, "b": 6.213, "c": 9.954, "alpha": 101.27, "beta": 98.02, "gamma": 95.71}, "sites": [["Te", "1a", 0, 0, 0], ["Te", "1a", 0.3267, 0.5529, 0.8576], ["Se", "1a", 0.1193, 0.5622, 0.3597], ["Se", "1a", 0.2708, 0.9002, 0.7171], ["Se", "1a", 0.2645, 0.2219, 0.4055], ["Se", "1a", 0.4219, 0.3339, 0.0748], ["Se", "1a", 0.8498, 0.7148, 0.5411], ["Se", "1a", 0.8767, 0.9728, 0.251], ["O", "1a", 0.3326, 0.8015, 0.0154], ["O", "1a", 0.7718, 0.6078, 0.887]], "relaxed_in": "r²SCAN+rVV10", "starting_structure": "a calculated one from the Alexandria database"}, "values": {"lines_allowed_by_symmetry": 27, "strongest_line_cm-1": 167, "strongest_line_percent_of_area": 18, "strongest_line_efficiency_1e-9_per_cm_per_sr": 15000, "total_efficiency_1e-9_per_cm_per_sr": 84000, "lines": [{"frequency_cm-1": 39, "symmetry": "A", "area_percent_of_strongest": null, "kinetic_energy_and_motion": "Se 67%, Te 30%"}, {"frequency_cm-1": 49, "symmetry": "A", "area_percent_of_strongest": null, "kinetic_energy_and_motion": "Se 59%, Te 38%"}, {"frequency_cm-1": 57, "symmetry": "A", "area_percent_of_strongest": 30, "kinetic_energy_and_motion": "Se 66%, Te 30%"}, {"frequency_cm-1": 65, "symmetry": "A", "area_percent_of_strongest": 27, "kinetic_energy_and_motion": "Se 88%"}, {"frequency_cm-1": 67, "symmetry": "A", "area_percent_of_strongest": 12, "kinetic_energy_and_motion": "Se 76%, Te 21%"}, {"frequency_cm-1": 81, "symmetry": "A", "area_percent_of_strongest": 24, "kinetic_energy_and_motion": "Se 78%, Te 18%"}, {"frequency_cm-1": 89, "symmetry": "A", "area_percent_of_strongest": 74, "kinetic_energy_and_motion": "Se 79%, Te 18%"}, {"frequency_cm-1": 93, "symmetry": "A", "area_percent_of_strongest": 20, "kinetic_energy_and_motion": "Se 49%, Te 45%"}, {"frequency_cm-1": 98, "symmetry": "A", "area_percent_of_strongest": 15, "kinetic_energy_and_motion": "Se 90%"}, {"frequency_cm-1": 109, "symmetry": "A", "area_percent_of_strongest": 9, "kinetic_energy_and_motion": "Se 78%, Te 19%"}, {"frequency_cm-1": 128, "symmetry": "A", "area_percent_of_strongest": 16, "kinetic_energy_and_motion": "Se 84%"}, {"frequency_cm-1": 136, "symmetry": "A", "area_percent_of_strongest": 4, "kinetic_energy_and_motion": "Se 79%, Te 19%"}, {"frequency_cm-1": 148, "symmetry": "A", "area_percent_of_strongest": 9, "kinetic_energy_and_motion": "Se 91%"}, {"frequency_cm-1": 154, "symmetry": "A", "area_percent_of_strongest": 18, "kinetic_energy_and_motion": "Se 70%, Te 23%"}, {"frequency_cm-1": 167, "symmetry": "A", "area_percent_of_strongest": 100, "kinetic_energy_and_motion": "Se 55%, Te 39%"}, {"frequency_cm-1": 179, "symmetry": "A", "area_percent_of_strongest": 54, "kinetic_energy_and_motion": "Te 51%, Se 42%"}, {"frequency_cm-1": 196, "symmetry": "A", "area_percent_of_strongest": 6, "kinetic_energy_and_motion": "O 39%, Te 31%, Se 30%"}, {"frequency_cm-1": 223, "symmetry": "A", "area_percent_of_strongest": 45, "kinetic_energy_and_motion": "Se 92%; stretches Se–Se"}, {"frequency_cm-1": 228, "symmetry": "A", "area_percent_of_strongest": 14, "kinetic_energy_and_motion": "O 46%, Se 32%, Te 22%"}, {"frequency_cm-1": 237, "symmetry": "A", "area_percent_of_strongest": 33, "kinetic_energy_and_motion": "Se 80%, O 16%; stretches Se–Se"}, {"frequency_cm-1": 243, "symmetry": "A", "area_percent_of_strongest": 12, "kinetic_energy_and_motion": "Se 53%, O 41%; stretches Se–Se"}, {"frequency_cm-1": 257, "symmetry": "A", "area_percent_of_strongest": 10, "kinetic_energy_and_motion": "Se 53%, O 43%; stretches Se–Se"}, {"frequency_cm-1": 269, "symmetry": "A", "area_percent_of_strongest": 7, "kinetic_energy_and_motion": "Se 99%; stretches Se–Se"}, {"frequency_cm-1": 286, "symmetry": "A", "area_percent_of_strongest": 1, "kinetic_energy_and_motion": "O 66%, Se 22%; bends Te₂O₂ groups"}, {"frequency_cm-1": 481, "symmetry": "A", "area_percent_of_strongest": 18, "kinetic_energy_and_motion": "O 87%; stretches Te–O"}, {"frequency_cm-1": 566, "symmetry": "A", "area_percent_of_strongest": 3, "kinetic_energy_and_motion": "O 94%; stretches Te–O"}, {"frequency_cm-1": 641, "symmetry": "A", "area_percent_of_strongest": 4, "kinetic_energy_and_motion": "O 94%; stretches Te–O"}], "optical_modes_by_where_symmetry_allows_them": {"Raman and infrared": "27A"}, "mean_electronic_permittivity": 8.71}, "ground_state": {"method": "r²SCAN+rVV10", "program": "dft", "energy_above_hull_meV_per_atom": 111, "magnetic_order": "none"}, "notes_on_the_results": {"notes": ["Its lines under 50 cm⁻¹ aren't counted among the strongest, in the shares or in the efficiencies. They lie close to the laser's own line, and their areas go nearly as the inverse square of an unsure frequency. As calculated, and in percent of the strongest line above 50 cm⁻¹, those areas are 25 at 39 and 32 at 49 cm⁻¹.", "The line at 89 cm⁻¹ is 74% as strong as the strongest, so the calculation's error could make them change places.", "In the vibration at 167 cm⁻¹, with the largest move of an atom taken as 0.1 Å, the first-order changes of length include 0.00 to +0.03 Å for Te–O (1.88 to 1.99 Å long, and changing most at 1.97), −0.02 to +0.01 Å for Se–Se (2.32 to 2.37 Å long, and changing most at 2.36) and −0.06 to +0.11 Å for Te–Se (2.53 to 2.80 Å long, and changing most at 2.66).", "For the three strongest lines above 50 cm⁻¹, the sites with at least 15% of the kinetic energy are: Se6 (32%) and Te2 (27%) in the A line at 167 cm⁻¹; Se5 (48%) in the A line at 89 cm⁻¹; Te1 (36%), Se6 (33%) and Te2 (15%) in the A line at 179 cm⁻¹. An element's sites are numbered in the structure's order.", "With a least direct gap of only 1.60 eV in r²SCAN+rVV10, the Raman strengths are rough, and in our test a gap of 1.2 eV gave ZnO the wrong strongest line. They grow fast as a gap narrows, so any error in the gap shows in them, and a laser of 2.33 eV that is near the real gap, or above it, gives other strengths, by resonance.", "Polar modes are given at their transverse frequencies, with only the Raman area that is scattered within about 15 cm⁻¹ of those. Their longitudinal and oblique waves scatter at other frequencies, up to 660 cm⁻¹, and are left out of the lines, the total and the shares."]}, "run_times": {"this_property": ["r²SCAN+rVV10 finite-difference Γ-point phonons with their ground state (10 atoms, 80 k-points): 3.4 min on 16 vCPUs (AMD EPYC).", "r²SCAN DFPT permittivity and Born charges with their ground state (10 atoms, 80 k-points, further k-points of its own for the field's response): 6 s on one H100 GPU.", "r²SCAN DFPT Raman tensors and χ⁽²⁾ with their ground state (10 atoms, 72 k-points, 252-point k-mesh for the density and further k-points of its own for the field's response): 11 min on 16 vCPUs (AMD EPYC).", "Together these used 3.9 vCPU-hours and 6 s of an H100."]}}